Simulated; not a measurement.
{"formula": "La2YCu9", "space_group": "R-3m", "property": "optical response and colour of a metal", "method": {"name": "r²SCAN", "program": "dft", "known_error": "In our tests on 21 metals, its reflectance near 633 nm missed the measured one by 4 percentage points in the median, but by 19 to 28 in copper, TiN and AuAl₂, and in an earlier test by 38 in VN."}, "notes": ["The spectrum is that of independent particles, without local fields or spin–orbit coupling. The free electrons' damping isn't calculated, but taken as 0.1 eV. The transitions between bands are smeared by 0.1 eV, and their lifetimes, which would smooth peaks and dips, are left out.", "A reflectance is a flat surface's at normal incidence, and the colour is that of its mirror reflection in daylight. They and ε are means over polarisations. The film is free-standing and has that mean ε, and the sunlight is AM1.5G. The sphere is far smaller than the wavelength, and a value for a range is a mean over photon energy.", "r²SCAN puts the filled d bands of Cu too high, so any transitions from them begin too low, in a true metal by some tenths of an eV. r²SCAN misplaces the f levels of La, so the transitions from or to them are unreliable.", "The lowest plasmon is taken as the first energy at which ε₁ rises through zero with an ε₂ under 2, or under 5 if that zero is sharp. The strongest peak of energy loss can lie far higher. Over 8 eV ε₁ often grazes zero, so the plasmon can be many eV wide, and another zero could have counted. Its energy hasn't been tested against measurement."], "values": {"unscreened_plasma_energy_of_free_electrons_eV": 3.13, "least_unscreened_plasma_energy_over_polarisations_eV": 2.44, "polarisation_of_plasmon_and_onset": "across c", "lowest_plasmon_eV": 12.09, "interband_onset_eV": null, "reflectance_percent": {"450 nm": 55, "550 nm": 62, "633 nm": 65, "650 nm": 67}, "permittivity_at_633_nm": {"ε1": -10, "ε2": 17}, "interband_ε2": {"0.5 eV": 134, "0.75 eV": 70, "1 eV": 51, "1.25 eV": 38, "1.5 eV": 28, "2 eV": 16, "3 eV": 10, "5 eV": 6.7}, "plasmonic_quality_−ε1/ε2_at_633_nm": 0.62, "colour_CIELAB": {"L*": 83, "a*": 0, "b*": 6, "C*": 6}, "sunlight_absorbed_by_an_opaque_piece_percent": 33, "daylight_through_a_10_nm_film_percent": 27, "width_of_hyperbolic_range_eV": 0.0, "absorption_of_a_small_sphere_in_water_um2_per_um3": {"400 to 700 nm": 20, "700 to 1350 nm": 3.9}, "mean_interband_ε2_from_800_to_2500_nm": 58}, "structure": {"cell": {"a": 5.156, "c": 25.536}, "sites": [["La", "6c", 0, 0, 0.1423], ["Y", "3a", 0, 0, 0], ["Cu", "3b", 0, 0, 0.5], ["Cu", "6c", 0, 0, 0.3312], ["Cu", "18h", 0.1634, 0.8366, 0.4113]], "relaxed_in": "r²SCAN", "starting_structure": "a calculated one from the Alexandria database"}, "ground_state": {"method": "r²SCAN", "program": "dft", "energy_above_hull_meV_per_atom": 67, "magnetic_order": "none"}, "notes_on_the_results": {"notes": ["The free electrons' plasma energy is 3.13 eV (3.4 across c and 2.4 along c). The plasmon is given for light polarised across c, where the crystal conducts best. With the transitions between bands, the lowest plasmon lies at 12.09 eV, where that polarisation's ε₁ rises through zero and ε₂, with the free electrons' part, is 1.2.", "For light polarised across c, the ε₂ of the transitions between bands is already over 1 at 0.3 eV, the lowest energy that is looked at, so no onset is given. A clear window, in which it stays under 1 just above the plasmon, is looked for only where the plasmon lies under 5 eV.", "The absorption of a small sphere of it in water has no strong, clear peak between 0.5 and 5 eV, but rises to 78 μm² per μm³ by 5 eV. The sphere's plasmon needs ε₁ near −3.5 and a small ε₂.", "From 0.3 eV, the lowest energy that is looked at, to 0.50 eV, ε₁ is negative for one polarisation and positive for another, and that is the widest of several such stretches. But to count as hyperbolic it has to be larger in size than ε₂ in both, and no such range is 0.05 eV wide. Within that stretch it comes nearest at 0.36 eV, where ε is −50 + 209i across c and 22 + 145i along c."]}, "run_times": {"this_property": ["r²SCAN single point with independent-particle optics (12 atoms, 338 k-points, 169-point k-mesh for the optics, 193 bands, k·p interpolation between the k-points): 3.3 min on 4 vCPUs (Intel Xeon)."]}}